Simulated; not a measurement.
{"formula": "NaVSi2O6", "space_group": "C2/c", "property": "the elastic constants, and the bulk, shear and Young's moduli", "method": {"name": "small strains, starting from the crystal as relaxed in RPBE", "program": "our DFT code", "run_in": "RPBE", "as_run": ["Our DFT code strained the relaxed crystal, in RPBE."], "in_general": "The cell is strained slightly along each independent direction, its atoms are relaxed, and the elastic constants are read from the stresses, in the ground state's own method and magnetic order. The moduli are Hill's means for a dense polycrystal at 0 K. They say how a perfect crystal gives at first, and nothing of when it yields or breaks. Our DFT code, VASP or ABINIT gives the forces and stresses, and our own scripts fit the constants to them. Outside our DFT code they also relax the atoms, and they correct VASP's stress for its cutoff."}, "notes": ["Our DFT code strained the relaxed crystal, in RPBE."], "structure": {"cell": {"a": 9.885, "b": 8.895, "c": 5.408, "beta": 106.76}, "sites": [["Na", "4e", 0, 0.2002, 0.25], ["V", "4e", 0, 0.5953, 0.25], ["Si", "8f", 0.2093, 0.0901, 0.7619], ["O", "8f", 0.1164, 0.4204, 0.1465], ["O", "8f", 0.1362, 0.2545, 0.6983], ["O", "8f", 0.1499, 0.0064, 0.9857]], "relaxed_in": "RPBE", "starting_structure": "a measured one from the Crystallography Open Database"}, "values": {"bulk_modulus_in_GPa": 106, "shear_modulus_in_GPa": 64, "Young's_modulus_in_GPa": 161}, "notes_on_the_results": {"notes": ["Elastic constants in GPa (atoms relaxed under strains of about 1%, x along a and y in the plane of a and b, averaged over magnetic domains): C₁₁ = 191, C₁₂ = 77.8, C₁₃ = 44.9, C₂₂ = 182, C₂₃ = 53.4, C₃₃ = 243, C₄₄ = 59.9, C₅₅ = 46.1, C₆₆ = 81.7, C₁₅ = 12.0, C₂₅ = 11.8, C₃₅ = 9.9, C₄₆ = −3.7.", "A polycrystal, by Hill's mean: bulk modulus 106 GPa, shear modulus 64.5 GPa, Young's modulus 161 GPa, Poisson's ratio 0.25."]}, "run_times": {"this_calculation": ["Our DFT code, RPBE relaxation in a fixed cell for the elastic constants, 13 runs (40 atoms, 252 k-points, spin-polarised): from 3.2 min (2 steps) to 13 min (10 steps) on 16 vCPUs (AMD EPYC), summing to 2.1 h.", "Our DFT code, RPBE single point for the elastic constants (40 atoms, 252 k-points, spin-polarised): 96 s on 16 vCPUs (AMD EPYC).", "Together these used 33 vCPU-hours."]}}